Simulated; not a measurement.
{"formula": "C18H14O", "space_group": "P-1", "property": "refractive index and optical absorption", "method": {"name": "r²SCAN+rVV10 by independent particles, moved to HSE06's gap, without excitons, local fields, phonons or spin–orbit coupling", "program": "dft", "known_error": "In our tests on three crystals of molecules or rare-gas atoms the refractive index was 6 to 9% too high, partly because their relaxed cells are denser than the measured ones."}, "notes": ["Local fields, which are strong in a molecule or a molecular ion, would lower the index most along its bonds, and can halve the birefringence, though they hardly changed a carbonate's.", "The onsets rest on HSE06's gap, which is too narrow in such crystals, and leave out excitons, which lower a real edge and so take back much of that error, or reverse it. In our two tests, that gap lay 0.3 and 0.4 eV above the measured edge of absorption.", "Coordinates of k are in the reciprocal axes of the conventional cell."], "caution": "The crystal's structure or ground state is in some doubt; see the notes after the results.", "values": {"refractive_index_at_long_wavelengths": 1.94, "electronic_permittivity": 3.77, "refractive_index_at_589_nm": 2.1, "refractive_index_at_589_nm_by_polarisation": {"at 45° from b": 1.73, "at 49° from a": 2.12, "at 38° from c": 2.39}, "birefringence_at_long_wavelengths": 0.511, "birefringence_at_589_nm": 0.656, "abbe_number": null, "onset_of_direct_absorption_at_1_per_μm_eV": 2.61, "onset_above_band_gap_eV": 0.05, "onset_of_direct_absorption_at_10_per_μm_eV": 2.67, "direct_absorption_at_589_nm_per_μm": 0, "efficiency_of_an_ideal_solar_cell_0.5_μm_thick_by_direct_absorption_percent": 9.2}, "structure": {"cell": {"a": 8.592, "b": 9.142, "c": 9, "alpha": 66.95, "beta": 72.8, "gamma": 75.32}, "sites": [["C", "2i", 0.0045, 0.3052, 0.3859], ["C", "2i", 0.1502, 0.6592, 0.4952], ["C", "2i", 0.2026, 0.798, 0.348], ["C", "2i", 0.2078, 0.6878, 0.0819], ["C", "2i", 0.2065, 0.6453, 0.9527], ["C", "2i", 0.2098, 0.086, 0.7778], ["C", "2i", 0.2146, 0.1268, 0.9071], ["C", "2i", 0.2431, 0.5138, 0.517], ["C", "2i", 0.3513, 0.7328, 0.0896], ["C", "2i", 0.3482, 0.6457, 0.8226], ["C", "2i", 0.357, 0.7771, 0.2202], ["C", "2i", 0.348, 0.0941, 0.6431], ["C", "2i", 0.3574, 0.1764, 0.9099], ["C", "2i", 0.3647, 0.2174, 0.0413], ["C", "2i", 0.4876, 0.6902, 0.8245], ["C", "2i", 0.4945, 0.7353, 0.9563], ["C", "2i", 0.4883, 0.1398, 0.6417], ["C", "2i", 0.5009, 0.8194, 0.225], ["H", "2i", 0.0038, 0.7915, 0.6528], ["H", "2i", 0.0305, 0.4122, 0.278], ["H", "2i", 0.1092, 0.2609, 0.446], ["H", "2i", 0.0982, 0.688, 0.1801], ["H", "2i", 0.096, 0.6111, 0.949], ["H", "2i", 0.1012, 0.047, 0.7769], ["H", "2i", 0.1104, 0.1196, 1.012], ["H", "2i", 0.21, 0.4101, 0.625], ["H", "2i", 0.2589, 0.2099, 0.1446], ["H", "2i", 0.3554, 0.4957, 0.427], ["H", "2i", 0.3451, 0.6092, 0.7226], ["H", "2i", 0.3419, 0.0636, 0.5403], ["H", "2i", 0.4071, 0.854, 0.4626], ["H", "2i", 0.4031, 0.3089, 0.2746], ["O", "2i", 0.1221, 0.9326, 0.3296]], "relaxed_in": "r²SCAN+rVV10", "starting_structure": "a measured one from the Crystallography Open Database"}, "ground_state": {"method": "r²SCAN+rVV10", "program": "dft", "energy_above_hull_meV_per_atom": 183, "magnetic_order": "none"}, "notes_on_the_results": {"notes": ["Every transition is moved up by 0.59 eV, which makes the least direct gap 2.61 eV, as in HSE06. The band gap in HSE06 is 2.56 eV, and without phonons nothing is absorbed between the two.", "The transition across r²SCAN+rVV10's least direct gap, at the zone-boundary point k = (0.5, 0.5, 0.5), is weak: its Kane energy 2|p|²/m is 0.35 eV, as a mean over polarisations. That is summed over the 2 transitions within about 0.03 eV of the lowest. The first transition at that point whose mean Kane energy is 1 eV or more lies 1.52 eV higher. But absorption is strong just above that gap, so the transition across the least direct gap doesn't describe the edge.", "Some polarisation reaches 1 per μm at 2.61 eV, and at 3.00 eV all of them do, a spread of 0.39 eV. The first polarisation lies at 51° from c and the last at 56° from a, 84° apart.", "Up to 10 eV, the mean ε₂, smoothed by 0.1 eV, has 6 peaks, of which the lowest in energy and the most prominent are 1.6 at 2.8 eV, 13 at 4.3 eV, 2.3 at 5.6 eV and 2.2 at 8.0 eV.", "The mean index rises by 0.2832 from 656 to 486 nm, for an Abbe number of 3.9, which doesn't count, since the crystal absorbs at or near those wavelengths.", "Sunlight (AM1.5G) offers 5.5 mA/cm² above the band gap of 2.56 eV, of which a film 500 nm thick on a mirror, with no reflection at its front, absorbs 4.5 by direct transitions. With only the radiative loss of a perfect absorber with that gap, a film's efficiency would be 9.2%.", "The remaining notes are on the crystal's structure and ground state.", "In our tests on crystals of molecules, so narrow a gap in r²SCAN+rVV10 was typically 25 to 40% narrower than HSE06's, which may itself be too narrow."]}, "run_times": {"this_property": ["HSE06 single point with band energies (66 atoms, 18 k-points, bands at 8 k-points): 42 s on 32 vCPUs (Intel Xeon).", "r²SCAN+rVV10 single point with independent-particle optics (66 atoms, 36 k-points, 245 bands, k·p interpolation between the k-points): 30 s on 16 vCPUs (AMD EPYC).", "r²SCAN+rVV10 single point with independent-particle optics (66 atoms, 36 k-points, 1 k-point for the optics, 84 empty bands): 38 s on 16 vCPUs (Intel Xeon).", "Together these used 41 vCPU-minutes."]}}